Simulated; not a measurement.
{"formula": "V2NiPd3", "space_group": "Pmm2", "property": "plasma frequency and Fermi velocity", "method": {"name": "r²SCAN", "program": "The DFT code and BoltzTraP2 26.3.1", "known_error": "In our tests on 28 metals, its plasma frequencies missed the measured ones by 13% in the median and were mostly too high, most of all in the magnets Fe and FeSn, at 1.7 and 2.6 times the measured."}, "notes": ["BoltzTraP2 interpolated the bands from 2637 irreducible k-points. The sums over the Fermi surface are at 300 K, without spin–orbit coupling, averaged over magnetic domains. The plasma frequency is Drude's, unscreened. All electrons are taken to have one mean free path λ, which isn't calculated. Correlations that make electrons heavier are left out.", "These are the figures of the magnetic order that is given, and can change much with that order.", "The remaining notes are on the crystal's structure and ground state.", "r²SCAN can give a metal moments that are too large, or that the real one lacks, and can choose the wrong order."], "caution": "The crystal's structure or ground state is in some doubt; see the notes after the results.", "values": {"plasma_frequency_eV": 3.17, "rms_fermi_velocity_1e5_m_per_s": 2.96, "resistivity_times_mean_free_path_1e-16_ohm_m2": 16.2, "lowest_plasma_frequency_eV": 2.5, "highest_plasma_frequency_eV": 3.61, "resistivity_times_mean_free_path_along_best_axis_1e-16_ohm_m2": 13.9, "resistivity_times_mean_free_path_along_worst_axis_1e-16_ohm_m2": 24.1}, "structure": {"cell": {"a": 2.703, "b": 3.718, "c": 8.153}, "sites": [["V", "1a", 0, 0, 0], ["V", "1d", 0.5, 0.5, 0.4809], ["Ni", "1a", 0, 0, 0.3261], ["Pd", "1a", 0, 0, 0.6449], ["Pd", "1d", 0.5, 0.5, 0.1691], ["Pd", "1d", 0.5, 0.5, 0.8325]], "relaxed_in": "r²SCAN", "starting_structure": "a calculated one from the Open Quantum Materials Database"}, "ground_state": {"method": "r²SCAN", "program": "dft", "energy_above_hull_meV_per_atom": 34, "magnetic_order": "antiferromagnetic"}, "notes_on_the_results": {"notes": ["The plasma frequency is 3.61 eV along a, 3.28 along b and 2.50 along c, with a root mean square of 3.17. On their own k-mesh, these sums have 0.60 states per eV and atom at the Fermi level.", "The resistivity times λ is 13.9 × 10⁻¹⁶ Ω m² along a, 14.0 along b and 24.1 along c, with a harmonic mean of 16.2.", "The remaining notes are on the crystal's structure and ground state.", "In its magnetic order, a distortion strains the crystal by up to 0.3%, which is averaged out in the structure that is given."]}, "run_times": {"this_property": ["r²SCAN single point with band energies, 14 runs (12 atoms, 528 k-points, spin-polarised): from 59 s (bands at 144 k-points) to 1.9 min (bands at 440 k-points) on 16 vCPUs (AMD EPYC), summing to 20 min.", "BoltzTraP2, band interpolation and Boltzmann transport, 4 runs (12 atoms, 14 bands): from 5 s (144 irreducible k-points) to 53 s (2,637 irreducible k-points) on 4 vCPUs (Intel Xeon), summing to 72 s.", "Together these used 5.5 vCPU-hours."]}}